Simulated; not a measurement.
{"formula": "CoSnAs", "space_group": "Pmn2_1", "property": "magnetocrystalline anisotropy and orbital moments", "method": {"name": "r²SCAN with spin–orbit coupling, in the projected form, by second variation, summed by tetrahedra, without the spins' canting", "program": "dft", "known_error": "On 20 ferromagnetic metals in our tests, given their measured structures and orders, it had the measured easy direction for 16 and the anisotropy constant within a factor of two for 10, but another order can reverse its sign. r²SCAN has no unique form for spins that can tilt. On 60 random magnets with small cells, in the DFT code but with smearing, older PAW data and coarser k-meshes, the spin–orbit part in its multicollinear form, which we trust less, differed from the projected form's by a median of 21%, and had the other sign for 6."}, "notes": ["The anisotropy is for 0 K, and includes the dipolar energy. We haven't tested the orbital moments against measurements.", "The remaining notes are on the crystal's structure and ground state.", "r²SCAN puts the magnetic metals Cr, Fe and Co too low in energy beside many of their compounds, so one that has been made can seem unstable, most of all where that element is among its competing phases. r²SCAN puts grey tin, the reference for Sn, about 0.1 eV per atom too far below white tin, the metal (against the real difference in Mehl et al., arXiv:2010.07168). So a metal's formation energy can be about 0.1 eV too high for each Sn atom, as our fit to measured intermetallics also finds, with a wide scatter. That changes its energy above the hull only where elemental Sn is a competing phase.", "r²SCAN can give a metal moments that are too large, or that the real one lacks, and can choose the wrong order."], "caution": "The crystal's structure or ground state is in some doubt; see the notes after the results.", "structure": {"cell": {"a": 3.104, "b": 5.466, "c": 6.273}, "sites": [["Co", "2a", 0, 0.2093, 0], ["Sn", "2a", 0, 0.4378, 0.3634], ["As", "2a", 0, 0.056, 0.649]], "relaxed_in": "r²SCAN", "starting_structure": "a calculated one from the Alexandria database"}, "values": {"anisotropy_constant_MJ_per_m3": 0.16, "anisotropy_energy_meV_per_magnetic_atom": 0.053, "easy_axis": "a", "hard_axis": "c", "direction_is_clear_of_the_k_point_error": true, "orbital_moments_μB": {"spins along a": {"Co": 0.03}, "spins along b": {"Co": 0.038}}}, "ground_state": {"method": "r²SCAN", "program": "dft", "energy_above_hull_meV_per_atom": 86, "magnetic_order": "antiferromagnetic", "kind_of_order_is_decided_in_this_method": false}, "notes_on_the_results": {"notes": ["In the calculated order, spins are parallel out to 3.10 Å, and opposed in all of the Co–Co pairs at 4.18 Å and in all at 4.73 Å. The real crystal's pattern can be another.", "Spin–orbit coupling is added to the collinear state by second variation. In r²SCAN the spin moments within atomic spheres are Co ±0.70 μB.", "The easiest direction is a. Spins along b cost 0.053 meV per magnetic atom more, and along c, the hardest, 0.061. The barrier between the first two is K = 0.160 MJ/m³, to within about 0.050 from the k-points and how they are summed.", "In meV per magnetic atom, the energy along b less that along a is made of +0.050 from spin–orbit coupling in second variation with smearing, +0.001 from removing the smearing and +0.003 from the dipolar fields between the atoms (without a sample's shape). Half the change in each element's spin–orbit energy is Co +0.049, Sn −0.036, As +0.029. That splits what two elements cause together equally between them, and would add up to the first part if second order were exact.", "Orbital moments are means over a site's atoms, projected on orthogonalised (Löwdin) atomic orbitals, in second variation, and positive where parallel to the atom's spin.", "The dipolar part is summed over the spin density of the run without spin–orbit coupling. It leaves out each atom's field on itself, taking an atom to be all the points that lie nearest to it.", "In its projected form, r²SCAN sees the spin density only along the direction that is being tested, so a tilt of the spins away from that direction has no exchange field. Symmetry lets the spins cant when they lie along some of these directions. The projected form leaves out the energy of that canting, which can exceed the whole anisotropy, and reverse its sign.", "The finest k-mesh has 11,664 points. The directions' energies are summed on it by tetrahedra, which have no smearing but converge more slowly with the k-mesh. The density, the spin and orbital moments and the elements' shares have a Gaussian smearing of 0.1 eV. The PAW data and the cutoff, of 561 eV, are the defaults of the DFT code.", "The remaining notes are on the crystal's structure and ground state.", "Another structure of this formula, one from Alexandria in space group P2_1/c, lies 20 meV per atom below the crystal.", "The magnetic order is undecided, since the lowest states are too close to rank with confidence."]}, "run_times": {"this_property": ["r²SCAN single point (6 atoms, 432 k-points, spin-polarised): 24 s on 8 vCPUs (Intel Xeon).", "NumPy and SciPy, dipolar sum over the spin density: 2 s on 8 vCPUs (Intel Xeon).", "r²SCAN single point with force-theorem magnetic anisotropy, continued from the converged state, 2 runs (6 atoms, 432 k-points, spin-polarised): 4.1 min (3,456-point k-mesh for the non-self-consistent bands) and 7.9 min (11,664-point k-mesh for the non-self-consistent bands) on 8 vCPUs (Intel Xeon).", "Together these used 1.7 vCPU-hours."]}}